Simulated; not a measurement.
{"formula": "C11H13N5O4S", "space_group": "P-1", "property": "relaxed structure and formation energy", "method": {"name": "r²SCAN+rVV10", "program": "dft", "known_error": "On molecular and organic crystals with hydrogen in our tests, none with a Hubbard U, it put 14 formation energies 0.1 eV per atom below their measured enthalpies, and made volumes 5% too small, on average. Its competing phases and elements may have used any of our builds. Put on one zero, their energies agreed within 0.13 meV per atom in nine of ten, but about one magnetic run in fifty ended in another state."}, "notes": ["The hull is built from a list of measured and predicted phases of these elements, in the same method. Most of those were relaxed by a learned potential and then loosely by DFT, which in a few left the potential's cell as it was.", "The formation energy leaves out zero-point energy, which matters with so much hydrogen, and in our tests those of compounds rich in N–H bonds lay 0.06 to 0.19 eV per atom below their measured enthalpies.", "The cohesive energy is relative to free atoms, and not to free molecules.", "An organic compound can lie far above the hull and still keep, since its bonds change only over high barriers.", "The groups are judged by their atoms' distances, and leave out bonds to metals.", "A label such as C1 counts that element's sites, in the structure's order.", "The formation energy is relative to graphite, H₂ molecules, O₂ molecules, N₂ molecules and orthorhombic S₈.", "Our list of phases has no other structure of this formula, so none was compared.", "In a crystal of molecules, the gap in r²SCAN+rVV10 was typically 35 to 45% narrower than by G₀W₀ in our tests."], "structure": {"cell": {"a": 8.064, "b": 8.334, "c": 10.539, "alpha": 96.35, "beta": 105.13, "gamma": 108.11}, "sites": [["C", "2i", 0.0154, 0.2741, 0.4879], ["C", "2i", 0.0267, 0.1745, 0.8921], ["C", "2i", 0.0574, 0.9895, 0.1917], ["C", "2i", 0.0715, 0.7543, 0.0416], ["C", "2i", 0.2074, 0.4231, 0.6894], ["C", "2i", 0.2398, 0.08, 0.2121], ["C", "2i", 0.2406, 0.973, 0.5305], ["C", "2i", 0.2546, 0.8444, 0.0628], ["C", "2i", 0.253, 0.5085, 0.5037], ["C", "2i", 0.3023, 0.5967, 0.3071], ["C", "2i", 0.3433, 0.0086, 0.1501], ["H", "2i", 0.0036, 0.6297, 0.973], ["H", "2i", 0.0213, 0.9559, 0.7595], ["H", "2i", 0.1546, 0.0246, 0.4619], ["H", "2i", 0.1712, 0.6147, 0.2708], ["H", "2i", 0.3065, 0.9081, 0.4751], ["H", "2i", 0.3067, 0.2071, 0.2773], ["H", "2i", 0.2927, 0.4694, 0.2615], ["H", "2i", 0.3328, 0.7903, 0.0131], ["H", "2i", 0.3414, 0.0736, 0.6141], ["H", "2i", 0.3849, 0.5477, 0.8725], ["H", "2i", 0.4096, 0.6955, 0.2854], ["H", "2i", 0.3969, 0.9661, 0.8491], ["H", "2i", 0.4154, 0.7924, 0.7553], ["O", "2i", 0.1324, 0.8538, 0.5923], ["O", "2i", 0.3296, 0.1777, 0.8509], ["O", "2i", 0.3481, 0.3838, 0.0483], ["O", "2i", 0.3576, 0.6212, 0.4519], ["N", "2i", 0.0586, 0.2861, 0.6199], ["N", "2i", 0.1067, 0.3793, 0.4224], ["N", "2i", 0.2596, 0.4514, 0.8277], ["N", "2i", 0.3101, 0.5399, 0.6381], ["N", "2i", 0.4769, 0.9012, 0.8285], ["S", "2i", 0.2527, 0.2884, 0.9117]], "relaxed_in": "r²SCAN+rVV10", "before_relaxation": {"source": "a measured one from the Crystallography Open Database", "space_group": "P-1", "cell": {"a": 8.157, "b": 8.658, "c": 10.541, "alpha": 97.18, "beta": 103.37, "gamma": 109.25}, "sites": [["C", "2i", 0.0221, 0.281, 0.4918], ["C", "2i", 0.0286, 0.1738, 0.888], ["C", "2i", 0.0537, 0.9899, 0.1895], ["C", "2i", 0.0687, 0.7544, 0.0485], ["C", "2i", 0.2143, 0.4217, 0.6915], ["C", "2i", 0.235, 0.0779, 0.2089], ["C", "2i", 0.2354, 0.9625, 0.5266], ["C", "2i", 0.2505, 0.8416, 0.0676], ["C", "2i", 0.2577, 0.5113, 0.5085], ["C", "2i", 0.3104, 0.601, 0.3121], ["C", "2i", 0.3383, 0.0052, 0.15], ["H", "2i", 0.01, 0.6454, 0.9922], ["H", "2i", 0.0155, 0.9599, 0.7714], ["H", "2i", 0.1611, 0.0182, 0.4793], ["H", "2i", 0.1882, 0.6023, 0.2803], ["H", "2i", 0.2776, 0.904, 0.4631], ["H", "2i", 0.2911, 0.1886, 0.2624], ["H", "2i", 0.3115, 0.493, 0.2721], ["H", "2i", 0.3176, 0.7919, 0.0253], ["H", "2i", 0.3402, 0.0464, 0.5959], ["H", "2i", 0.367, 0.527, 0.87], ["H", "2i", 0.3966, 0.6917, 0.2865], ["H", "2i", 0.415, 0.963, 0.846], ["H", "2i", 0.431, 0.811, 0.773], ["O", "2i", 0.1273, 0.8423, 0.5883], ["O", "2i", 0.3282, 0.1771, 0.8428], ["O", "2i", 0.349, 0.3722, 0.0438], ["O", "2i", 0.3625, 0.6247, 0.457], ["N", "2i", 0.065, 0.2873, 0.6221], ["N", "2i", 0.1115, 0.386, 0.4267], ["N", "2i", 0.2664, 0.4441, 0.829], ["N", "2i", 0.3155, 0.539, 0.6415], ["N", "2i", 0.4818, 0.907, 0.8306], ["S", "2i", 0.2557, 0.2844, 0.9071]]}}, "values": {"formation_energy_eV_per_atom": -0.261, "energy_above_hull_meV_per_atom": 229, "cohesive_energy_eV_per_atom": 4.78, "band_gap_eV": 3.2, "gap_is_direct": false, "least_direct_gap_eV": 3.25, "density_g_per_cm3": 1.63, "volume_Å3_per_atom": 9.35, "magnetic_order": "none", "covalent_groups_of_non_metals_per_formula_unit": {"C11H13N5O4S": 1}, "dimensions_of_bonding": 0, "is_polar": false, "nearest_neighbours_Å": {"H–N": 1.01, "C–H": 1.08, "C–O": 1.32, "C–N": 1.33, "C–C": 1.37, "O–S": 1.44}, "neighbours": {"C1 and C9": "1 O at 1.32 Å and 2 N at 1.33 to 1.34 Å", "C2": "2 C at 1.40 Å (121° apart) and 1 S at 1.72 Å", "C3, C4, C6 and C8": "1 H at 1.08 Å and 2 C at 1.37 to 1.41 Å (C–C–C 120 to 121°)", "C5": "3 N (1 at 1.33, 1 at 1.34 and 1 at 1.38 Å)", "C7 and C10": "3 H at 1.09 Å and 1 O at 1.44 to 1.45 Å", "C11": "1 N at 1.35 Å and 2 C at 1.41 Å", "H1, H2, H3, H4, H5, H6, H7, H8, H9 and H11": "1 C at 1.08 to 1.09 Å", "H10 and H12": "1 N at 1.01 to 1.02 Å, facing 1 O at 1.96 to 2.00 Å (N–H···O 149 to 150°)", "H13": "1 N at 1.01 Å, facing 1 N at 2.11 Å (N–H···N 167°)", "O1 and O4": "2 C at 1.32 to 1.45 Å (117 to 118° apart)", "O2 and O3": "1 S at 1.44 Å", "N1, N2 and N4": "2 C at 1.33 to 1.34 Å (113 to 114° apart)", "N3": "1 H at 1.02 Å, 1 C at 1.38 Å and 1 S at 1.70 Å (C–N–S 122°)", "N5": "2 H at 1.01 Å (117° apart) and 1 C at 1.35 Å", "S": "2 O at 1.44 Å (119° apart), 1 N at 1.70 Å and 1 C at 1.72 Å"}, "lowest_mixture_of_other_formulas": [{"formula": "NH4CH2O2N", "space_group": "Ibam", "share_of_atoms": 0.578, "formation_energy_eV_per_atom": -0.731, "structure_is_from": "the Materials Project"}, {"formula": "C", "share_of_atoms": 0.271}, {"formula": "(NH4)2S5", "space_group": "P2_1/c", "share_of_atoms": 0.079, "formation_energy_eV_per_atom": -0.3, "structure_is_from": "the Materials Project"}, {"formula": "(NH4)2SO4", "space_group": "Pna2_1", "share_of_atoms": 0.047, "formation_energy_eV_per_atom": -0.92, "structure_is_from": "the Materials Project"}, {"formula": "N2", "space_group": "P4_2/mnm", "share_of_atoms": 0.025, "formation_energy_eV_per_atom": -0.047, "structure_is_from": "the Materials Project"}], "energy_above_that_mixture_meV_per_atom": 229}, "measured": ["Measured at 120 K: a = 8.157 Å, b = 8.658 Å, c = 10.541 Å, α = 97.18°, β = 103.37° and γ = 109.25° (Haddow et al., Acta Crystallographica C, 2008; COD 2016631). The relaxed volume is 4.7% smaller. In the measured cell, the relaxed fractional coordinates put every atom but H within 0.11 Å of its measured place, and every H within 0.28 Å. A measured place of H is often rough, above all where it was found with X-rays, which hardly see H and put it too near the atom that it is bonded to."], "notes_on_the_results": {"notes": ["DFT reaches this structure both by itself and after a learned potential has taken the relaxation's first steps. No distortion of lower symmetry was looked for, except any that an order of spins or orbitals brings, so the crystal may be unstable against one.", "The strongest bonds, judged by their lengths, form separate C₁₁H₁₃O₄N₅S groups, and the shortest contact between those is H–O at 1.96 Å. Between atoms other than H it is O–N at 2.89 Å.", "No moments survive from a start with parallel spins.", "The band gap is indirect, from Γ to the zone-boundary point k = (0.5, 0, 0). The least direct gap lies at Γ. Here k is in the reciprocal axes of the conventional cell."]}, "run_times": {"relaxation_and_ground_state": ["The learned potential PET-MAD, first guess at the structure, which DFT may not use (68 atoms): 80 s on 4 vCPUs (AMD EPYC).", "r²SCAN+rVV10 single point, 2 runs (68 atoms, 18 k-points, spin-polarised): 25 to 48 s each on 16 vCPUs (Intel Xeon).", "r²SCAN+rVV10 relaxation, 4 runs (68 atoms): from 18 s (18 k-points, 2 steps) to 86 s (18 k-points, 16 steps) on 16 vCPUs, summing to 3.0 min.", "r²SCAN+rVV10 single point with band energies, 2 runs (68 atoms, 18 k-points): 18 s (bands at 30 k-points) and 54 s (bands at 96 k-points) on 16 vCPUs.", "Together these used 91 vCPU-minutes."]}}